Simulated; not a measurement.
{"formula": "KMnTc2O8", "space_group": "P-3m1", "property": "magnetic ground state among collinear orders", "method": {"name": "r²SCAN", "program": "dft", "known_error": "On oxides and halides that come out as metals without a U in our tests, it told rightly whether a magnet has a net moment or is an antiferromagnet in 25 of 44, and gave moments to 32 of 38 that have no magnetic order. Its competing phases and elements may have used any of our builds. Put on one zero, their energies agreed within 0.13 meV per atom in nine of ten, but about one magnetic run in fifty ended in another state."}, "notes": ["The moments are spins alone, and a site's is that within a sphere whose radius is about 0.4 of its atom's shortest bond.", "Without a U, r²SCAN can turn an insulating oxide or halide with moments into a metal.", "r²SCAN can give a metal moments that are too large, or that the real one lacks, and can choose the wrong order."], "caution": "Some of these results are doubtful; see the notes after them.", "values": {"magnetic_order": "ferromagnetic", "kind_of_order_is_decided_in_this_method": false, "net_moment_μB_per_formula_unit": 4.0, "magnetisation_T": 0.23, "site_moments_μB": {"Mn": 3.92, "Tc": -0.11}, "spin_polarisation_at_fermi_level_percent": -100, "whole_band_gap_of_the_insulating_spin_eV": 1.55, "list_of_orders": [{"order": "parallel spins", "energy_meV_per_magnetic_atom": 0}, {"order": "spins opposed in none of the Mn–Mn pairs at 5.71 Å and all at 7.13 Å", "energy_meV_per_magnetic_atom": 3.6}, {"order": "spins opposed in 1/3 of the Mn–Mn pairs at 5.71 Å and half at 7.13 Å", "energy_meV_per_magnetic_atom": 36}, {"order": "spins opposed in 2/3 of the Mn–Mn pairs at 5.71 Å and all at 7.13 Å", "energy_meV_per_magnetic_atom": 89}]}, "structure": {"cell": {"a": 5.711, "c": 7.131}, "sites": [["K", "1a", 0, 0, 0], ["Mn", "1b", 0, 0, 0.5], ["Tc", "2d", "1/3", "2/3", 0.2426], ["O", "2d", "1/3", "2/3", 0.0019], ["O", "6i", 0.1664, 0.8336, 0.323]], "relaxed_in": "r²SCAN", "starting_structure": "a calculated one from the Alexandria database"}, "ground_state": {"method": "r²SCAN", "program": "dft", "energy_above_hull_meV_per_atom": 115}, "notes_on_the_results": {"notes": ["By their coarse meshes of k-points, the list's energies can be several meV off.", "The polarisation is averaged over about 0.1 eV, and is negative since it favours the minority spin.", "The magnetic order is undecided, since the lowest states are too close to rank with confidence. One of them has opposed spins and no net moment, and the values are for another.", "No state is clearly lower than this one, of those found from 15 collinear starts. The list's distances and energies, per Mn, are from rougher runs with fewer k-points, on the structure relaxed from parallel spins. The list leaves out further states, from +93 up.", "The Mn ions lie on a symmetry axis and, by a rough count from the net moment, may have their d level partly filled. Uniform strains that split it led to no clearly lower state, but no run started from a Jahn–Teller distortion that alternates from ion to ion. So r²SCAN could have missed a gap that needs such a distortion, or an order of the orbitals or charges.", "The ground state's Fermi level lies about 0.3 eV above a gap of about 0.9 eV, with 1 electron between them for every 12 atoms. It is a half-metal, with its gap in the majority spin."]}}